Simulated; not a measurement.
{"formula": "CrTa2O5N", "space_group": "Cm", "property": "effective masses", "method": {"name": "r²SCAN+U without spin–orbit coupling or phonons, as the bare bands' conductivity masses, averaged over each edge's carriers at 300 K", "program": "The DFT code and BoltzTraP2 26.3.1"}, "notes": ["A carrier's mass is the harmonic mean over directions.", "The distance to the next band is the least at one k-point, among the states within 0.1 eV of the edge.", "The masses are averaged over magnetic domains.", "The moments are held in their order, which a real crystal may have lost at 300 K. Another order, even of nearly the same energy, can halve or double a heavy mass.", "These masses can depend strongly on the U, and with the same U two codes differed by a quarter in one of our tests. Real carriers in such a crystal may hop as small polarons, which are left out.", "The remaining notes are on the crystal's structure and ground state.", "In our tests on oxides, the gap in r²SCAN with a U missed measured ones by 0.5 eV on average, and was about as often too wide as too narrow.", "r²SCAN+U can choose the wrong magnetic order, or give one to a crystal that really has none."], "caution": "Some of these results are doubtful; see the notes after them.", "values": {"electron_mass_mₑ": 1.2, "electron_masses_by_direction_mₑ": {"along b": 0.75, "at 3° from c": 1.0, "at 3° from the normal to the bc plane": 5.1}, "electron_density_of_states_mass_mₑ": 1.5, "effective_density_of_conduction_states_at_300_K_per_cm3": 4.7e+19, "distance_to_the_next_conduction_band_of_its_spin_eV": 0.17, "hole_mass_mₑ": 6.2, "hole_masses_by_direction_mₑ": {"along b": 5.1, "at 16° from the normal to the bc plane": 5.2, "at 16° from c": 11}, "hole_density_of_states_mass_mₑ": 6.5, "effective_density_of_valence_states_at_300_K_per_cm3": 4.2e+20, "distance_to_the_next_valence_band_of_its_spin_eV": 0.03}, "structure": {"cell": {"a": 6.648, "b": 6.651, "c": 9.15, "beta": 90.41}, "sites": [["Cr", "2a", 0, 0, 0], ["Cr", "2a", 0.498, 0, 0.4989], ["Ta", "2a", 0.0062, 0, 0.3319], ["Ta", "2a", 0.5109, 0, 0.1547], ["Ta", "2a", 0.5158, 0, 0.8247], ["Ta", "2a", 0.9901, 0, 0.6692], ["O", "2a", 0.2983, 0, 0.3325], ["O", "2a", 0.3026, 0, 0.6658], ["O", "2a", 0.3028, 0, 0.0028], ["O", "2a", 0.6952, 0, 0.3315], ["O", "4b", 0.0006, 0.1944, 0.4976], ["O", "4b", 0.0043, 0.195, 0.8317], ["O", "4b", 0.4984, 0.3045, 0.17], ["N", "2a", 0.699, 0, 0.0002], ["N", "2a", 0.6985, 0, 0.663]], "relaxed_in": "r²SCAN+U (U = 1 eV on Cr)", "starting_structure": "a calculated one from the Alexandria database"}, "ground_state": {"method": "r²SCAN+U", "program": "dft", "energy_above_hull_meV_per_atom": 50, "magnetic_order": "antiferromagnetic"}, "notes_on_the_results": {"notes": ["The magnetic cell is twice as large as the crystal's primitive cell. That folds the bands, so the next band can be the same one, brought from another wavevector.", "The remaining notes are on the crystal's structure and ground state.", "Another structure of this formula, one from the Materials Project in space group Pmn2_1, lies 9 meV per atom below the crystal.", "In rougher runs, whose k-points may differ, another magnetic order lies only 1.1 meV per Cr above the one that is given, and has a gap in r²SCAN+U that is about 0.3 eV narrower."], "on_the_method": {"known_error": "We have no test on magnets or on bands as narrow as its holes', whose masses depend strongly on the functional and the U, and whose real carriers often hop as small polarons."}}, "run_times": {"this_property": ["r²SCAN+U single point with band energies, 6 runs (36 atoms, 120 k-points, spin-polarised): from 2.6 min (bands at 1 k-point) to 11 min (bands at 320 k-points) on 16 vCPUs (Intel Xeon), summing to 38 min.", "BoltzTraP2, band interpolation and Boltzmann transport (36 atoms, 14 bands, 591 irreducible k-points): 7 s on 4 vCPUs (AMD EPYC).", "Together these used 10 vCPU-hours."]}}